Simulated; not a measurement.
{"material": "amorphous SiO₂/largely crystalline HfO₂ with an oxide layer of 50% Nd and 50% W", "family": "dipole layers between amorphous silica and largely crystalline hafnia", "design": {"dopant": "W", "codopant": "Nd", "share": 50}, "added_cations_1e14_per_cm2": {"Nd": 3.63, "W": 3.63}, "method": "Learned potentials made this structure. NEP89 quenched the two films, and PET-MAD relaxed them, and then, with every mass set to 25 u, melted the middle of the stack at 5000 K, held it at 3200 K for 4.5 ps, cooled it to 1400 K in 9 ps and then to 100 K, and relaxed it. r²SCAN in our DFT code at 500 eV (PAW, Γ point, dipole correction) then relaxed it for up to 12 steps, towards 0.12 eV/Å. Atoms tagged 0 stayed where the potentials put them, and those tagged 2 moved as one body. The undoped stacks' and crystalline oxides' values were calculated beforehand in our DFT code, with the same PAW files. A threshold shift is the vacuum step of a blank, which is the same stack with a layer of HfO₂, less this stack's. The learned potential is poor for open 4f shells, so it melted La in place of Nd, and only the DFT relaxation tells the two apart. There Nd is trivalent, with its 4f electrons held in the core, so their levels are left out of the gap.", "check_against_measurements": "This method missed its check: for six elements, differences between mean shifts were 0.32 V off, where 0.25 was allowed and predicting no change gives 0.44. That supports a large change's direction, and not its size. The other quantities are unchecked. No measured shift was compared for Nd. No measured shift was compared for W.", "limits": "There is no silicon channel, gate metal or fixed charge, and the layer was put at the interface by hand. The potentials have no explicit long-range electrostatics. PET-MAD's energies favour large dipoles more than r²SCAN's do, so it probably exaggerates differences between layers. The slab's free faces can set its gap. The melt's height is fixed by an assumed volume for each oxide, which the added thickness mostly repeats.", "note": "This is one small glass. Its step scatters from glass to glass by 0.6 to 1.2 V, depending on the layer, so only the mean of many is a prediction. A state's shares are as our DFT code divides it among the atoms, and another division would give other shares.", "caution": "Some of these results are doubtful; see the notes after them.", "zero_of_the_shifts": "The blank only adds HfO₂ to HfO₂, which should shift nothing, yet its vacuum step lies 0.26 ± 0.05 V from that of the stack with no layer, for an unknown cause. So the zero of these shifts is unsure by about that much, and those from the blank were mostly more negative than the measured ones.", "threshold_shift_of_all_cells_V": {"mean": -0.322, "standard_error": 0.081, "cells": 128, "mean_from_the_stack_with_no_layer": -0.058}, "r2SCAN": {"vacuum_step_hafnia_less_silica_eV": -1.437, "slab_gap_eV": 2.958, "highest_filled_state_shares": {"O": 0.94, "Si": 0.06, "Hf": 0.0, "Nd": 0.0, "W": 0.0}, "lowest_empty_state_shares": {"O": 0.4, "Si": 0.03, "Hf": 0.0, "Nd": 0.0, "W": 0.56}, "threshold_shift_V": 0.89, "largest_force_left_eV_per_angstrom": 0.091, "dopants": {"Nd": {"effective_coordination_number": 5.35, "oxygen_bond_angstrom": 2.388, "share_of_its_oxygens_on_Si": 0.41, "share_of_its_oxygens_on_Hf": 0.47}, "W": {"effective_coordination_number": 4.79, "oxygen_bond_angstrom": 1.844, "share_of_its_oxygens_on_Si": 0.25, "share_of_its_oxygens_on_Hf": 0.65}}, "Si_O_Si_bridges": 41, "oxygens_on_one_Si": 13, "O_O_bonds": 0}, "structure_from_the_learned_potentials": {"cell_angstrom": [10.5, 10.5, 30.0], "elements": "O O Si Si O O O O O Si O O O Si Si Si O O Si O Si O O Si O Si O Si O O O O O O O Si Si O Si O Si Si Si O O O Si Si O Si O O O O Si O O Si O O O O O O Si O O O O O Si O Hf O O O O Hf Hf Hf O O O O O Hf O Hf O Hf O O O O Hf Hf O O Hf O O O Hf Hf Hf O O O O Hf O O Hf O O Hf Hf O O O O O O O O Hf O Hf O O O O Hf O O O Hf Hf O Hf O O Hf O O O O O O O Nd Nd O O O O Nd W W W O Nd O O O O O W O O", "tags": "01011100010100111110101100111011011000000010000101000001101110110101001122121222111121212111222212121112122211222112112212211112111212212221121211111111111111111111111111", "positions_angstrom": [[4.548, 9.423, 6.193], [9.842, 3.622, 9.2], [1.286, 8.733, 8.803], [0.489, 2.563, 9.676], [10.274, 1.719, 13.273], [3.664, 0.33, 10.139], [8.358, 1.677, 8.364], [8.595, 7.397, 7.657], [8.01, 4.345, 7.469], [4.368, 6.634, 10.198], [7.079, 8.586, 5.704], [10.295, 1.543, 10.728], [4.397, 6.359, 8.58], [4.321, 5.8, 7.084], [2.825, 9.41, 13.927], [9.266, 1.532, 11.987], [6.784, 8.158, 12.888], [8.534, 6.37, 11.722], [9.776, 5.96, 12.788], [0.946, 1.65, 8.346], [10.036, 6.626, 7.902], [2.76, 8.645, 8.115], [5.975, 1.306, 9.62], [4.297, 3.012, 12.241], [8.089, 6.135, 5.478], [7.242, 4.876, 6.124], [3.205, 9.598, 12.361], [4.376, 1.67, 9.621], [4.087, 8.215, 10.419], [6.336, 0.711, 5.222], [5.794, 1.161, 16.68], [3.084, 5.793, 10.786], [6.229, 2.314, 7.261], [2.438, 7.918, 14.317], [4.172, 9.871, 14.683], [0.662, 1.818, 6.735], [0.393, 9.435, 6.128], [3.767, 2.085, 8.196], [6.037, 2.273, 5.664], [2.039, 2.406, 6.159], [8.977, 3.139, 7.933], [6.831, 1.205, 8.262], [3.126, 9.462, 10.779], [0.237, 0.528, 5.829], [6.647, 10.227, 7.641], [4.456, 2.57, 5.523], [3.451, 2.866, 6.778], [0.69, 1.182, 14.475], [1.895, 8.942, 5.686], [2.042, 4.719, 11.458], [9.952, 2.892, 6.65], [6.951, 3.549, 5.152], [3.434, 4.455, 7.06], [9.718, 8.455, 5.535], [8.378, 7.651, 6.07], [4.209, 2.91, 10.618], [1.569, 3.542, 10.407], [3.227, 8.516, 6.541], [8.191, 0.394, 12.145], [0.695, 5.463, 12.074], [8.292, 2.933, 11.891], [3.613, 6.975, 6.214], [2.981, 3.965, 12.609], [5.81, 6.39, 11.003], [6.135, 9.835, 6.143], [0.08, 5.572, 6.962], [0.512, 7.299, 8.979], [1.936, 2.249, 14.784], [0.296, 9.447, 7.741], [5.799, 5.492, 6.518], [6.948, 6.732, 12.174], [1.582, 9.29, 10.276], [1.46, 0.087, 23.318], [5.295, 8.842, 22.839], [1.254, 7.085, 21.187], [0.091, 0.091, 24.791], [1.197, 0.06, 21.201], [9.297, 1.837, 24.419], [1.459, 7.088, 23.317], [9.297, 8.836, 24.421], [6.395, 5.489, 18.79], [1.459, 10.302, 14.202], [4.001, 7.081, 20.705], [3.097, 7.066, 17.31], [5.34, 7.09, 24.797], [4.972, 5.911, 17.184], [8.152, 0.087, 24.847], [5.359, 5.404, 20.673], [2.572, 1.837, 23.035], [10.288, 5.507, 20.619], [6.409, 7.117, 21.218], [3.734, 8.979, 19.128], [0.092, 7.09, 24.792], [8.151, 3.588, 24.846], [4.044, 8.836, 24.422], [6.708, 7.088, 23.323], [6.447, 9.434, 19.088], [0.044, 5.343, 22.834], [2.462, 0.077, 19.508], [7.82, 1.838, 23.035], [6.561, 4.951, 16.402], [9.219, 7.143, 20.524], [0.173, 10.394, 17.374], [1.459, 3.588, 23.318], [5.216, 8.839, 20.686], [8.151, 7.087, 24.848], [5.34, 0.089, 24.796], [7.82, 5.338, 23.034], [3.782, 3.806, 21.006], [4.876, 2.055, 20.807], [7.822, 8.837, 23.035], [5.34, 3.589, 24.797], [4.044, 5.337, 24.424], [8.444, 2.036, 20.17], [0.866, 3.475, 20.9], [4.044, 1.836, 24.424], [7.588, 1.305, 16.21], [6.301, 3.63, 21.209], [0.045, 8.842, 22.835], [5.294, 5.342, 22.84], [1.234, 5.519, 19.187], [0.091, 3.589, 24.79], [2.899, 3.588, 24.846], [9.95, 8.766, 16.513], [9.886, 7.067, 13.949], [10.256, 1.61, 20.716], [3.276, 1.944, 19.35], [6.709, 0.086, 23.324], [6.613, 0.082, 21.25], [9.132, 10.218, 20.425], [5.824, 7.595, 16.582], [2.9, 0.087, 24.846], [2.584, 7.163, 19.287], [0.044, 1.842, 22.833], [2.573, 8.838, 23.031], [0.603, 1.183, 18.981], [9.296, 5.337, 24.42], [6.708, 3.588, 23.323], [5.293, 1.843, 22.84], [2.452, 3.805, 19.503], [1.988, 3.37, 17.457], [2.898, 7.087, 24.845], [10.368, 8.672, 20.774], [2.572, 5.338, 23.033], [2.172, 10.36, 17.36], [3.877, 5.239, 18.936], [7.393, 10.114, 15.103], [4.457, 1.628, 12.97], [6.852, 5.691, 13.474], [4.046, 0.126, 20.938], [7.899, 7.817, 15.311], [1.042, 7.229, 15.849], [8.949, 6.002, 16.894], [10.26, 1.1, 15.811], [8.442, 0.386, 17.9], [9.151, 4.626, 13.577], [4.662, 9.655, 16.914], [7.943, 4.801, 17.728], [7.469, 0.491, 19.56], [7.467, 3.86, 13.25], [8.29, 3.131, 17.172], [6.091, 10.441, 13.09], [1.061, 8.778, 19.13], [3.882, 4.602, 15.824], [1.083, 4.881, 15.321], [6.125, 1.667, 19.24], [5.77, 3.736, 12.498], [2.311, 3.746, 15.777], [7.33, 2.641, 14.513], [8.93, 4.716, 19.329]]}, "structure_after_r2SCAN": {"cell_angstrom": [10.5, 10.5, 30.0], "elements": "O O Si Si O O O O O Si O O O Si Si Si O O Si O Si O O Si O Si O Si O O O O O O O Si Si O Si O Si Si Si O O O Si Si O Si O O O O Si O O Si O O O O O O Si O O O O O Si O Hf O O O O Hf Hf Hf O O O O O Hf O Hf O Hf O O O O Hf Hf O O Hf O O O Hf Hf Hf O O O O Hf O O Hf O O Hf Hf O O O O O O O O Hf O Hf O O O O Hf O O O Hf Hf O Hf O O Hf O O O O O O O Nd Nd O O O O Nd W W W O Nd O O O O O W O O", "tags": "01011100010100111110101100111011011000000010000101000001101110110101001122121222111121212111222212121112122211222112112212211112111212212221121211111111111111111111111111", "positions_angstrom": [[4.548, 9.423, 6.193], [9.834, 3.593, 9.22], [1.286, 8.733, 8.803], [0.438, 2.483, 9.688], [10.061, 1.343, 13.156], [3.755, 0.169, 9.96], [8.358, 1.677, 8.364], [8.595, 7.397, 7.657], [8.01, 4.345, 7.469], [4.357, 6.514, 10.203], [7.079, 8.586, 5.704], [10.201, 1.397, 10.632], [4.397, 6.359, 8.58], [4.321, 5.8, 7.084], [2.803, 9.254, 13.772], [9.106, 1.278, 11.827], [6.795, 7.984, 12.828], [8.525, 6.199, 11.574], [9.751, 5.772, 12.647], [0.946, 1.65, 8.346], [10.036, 6.626, 7.905], [2.76, 8.645, 8.115], [5.986, 1.345, 9.614], [4.298, 2.887, 12.285], [8.089, 6.135, 5.478], [7.242, 4.876, 6.124], [3.25, 9.711, 12.278], [4.374, 1.6, 9.596], [4.027, 8.072, 10.495], [6.336, 0.711, 5.222], [5.791, 0.814, 16.484], [3.116, 5.6, 10.748], [6.229, 2.314, 7.261], [2.426, 7.714, 13.909], [4.126, 9.613, 14.611], [0.662, 1.818, 6.735], [0.393, 9.435, 6.128], [3.767, 2.085, 8.196], [6.037, 2.273, 5.664], [2.039, 2.406, 6.159], [8.977, 3.139, 7.933], [6.831, 1.205, 8.262], [3.148, 9.4, 10.721], [0.237, 0.528, 5.829], [6.647, 10.227, 7.641], [4.456, 2.57, 5.523], [3.451, 2.866, 6.778], [0.551, 0.923, 14.34], [1.895, 8.942, 5.686], [2.06, 4.574, 11.458], [9.952, 2.892, 6.65], [6.951, 3.549, 5.152], [3.434, 4.455, 7.06], [9.718, 8.455, 5.535], [8.378, 7.651, 6.07], [4.108, 2.74, 10.678], [1.54, 3.374, 10.472], [3.227, 8.516, 6.541], [8.0, 0.164, 11.88], [0.718, 5.368, 12.0], [8.169, 2.704, 11.757], [3.613, 6.975, 6.214], [2.967, 3.843, 12.656], [5.814, 6.254, 10.953], [6.135, 9.835, 6.143], [0.083, 5.581, 6.959], [0.512, 7.299, 8.979], [1.723, 2.082, 14.531], [0.296, 9.447, 7.741], [5.799, 5.492, 6.518], [6.966, 6.57, 12.1], [1.582, 9.283, 10.275], [1.251, -0.126, 23.094], [5.086, 8.629, 22.615], [1.07, 6.891, 20.958], [-0.118, -0.122, 24.567], [1.023, -0.151, 20.985], [9.088, 1.624, 24.194], [1.25, 6.874, 23.093], [9.088, 8.623, 24.197], [6.208, 5.291, 18.578], [1.399, 10.066, 14.137], [3.804, 6.854, 20.456], [2.908, 6.875, 17.055], [5.131, 6.877, 24.573], [4.831, 5.674, 16.946], [7.943, -0.126, 24.622], [5.156, 5.188, 20.43], [2.363, 1.624, 22.81], [10.096, 5.297, 20.387], [6.206, 6.903, 20.992], [3.574, 8.759, 18.922], [-0.117, 6.877, 24.568], [7.942, 3.375, 24.621], [3.835, 8.623, 24.198], [6.499, 6.875, 23.099], [6.27, 9.204, 18.857], [-0.164, 5.13, 22.61], [2.323, -0.12, 19.315], [7.611, 1.625, 22.811], [6.33, 4.56, 16.252], [9.045, 6.941, 20.292], [0.097, 10.089, 17.213], [1.25, 3.375, 23.093], [5.043, 8.608, 20.462], [7.942, 6.874, 24.624], [5.131, -0.124, 24.572], [7.612, 5.126, 22.81], [3.589, 3.611, 20.769], [4.698, 1.856, 20.58], [7.613, 8.624, 22.811], [5.131, 3.376, 24.573], [3.835, 5.124, 24.199], [8.269, 1.817, 19.918], [0.688, 3.263, 20.678], [3.836, 1.623, 24.2], [7.575, 1.058, 16.035], [6.106, 3.416, 20.979], [-0.164, 8.629, 22.61], [5.085, 5.129, 22.616], [1.047, 5.312, 18.968], [-0.118, 3.376, 24.566], [2.69, 3.375, 24.621], [9.909, 8.484, 16.276], [9.805, 6.872, 13.817], [10.087, 1.406, 20.484], [3.116, 1.742, 19.13], [6.5, -0.126, 23.1], [6.443, -0.141, 21.027], [8.944, 10.01, 20.257], [5.71, 7.343, 16.364], [2.691, -0.126, 24.622], [2.396, 6.949, 19.031], [-0.164, 1.629, 22.608], [2.364, 8.625, 22.807], [0.463, 0.969, 18.774], [9.087, 5.124, 24.195], [6.499, 3.375, 23.099], [5.084, 1.63, 22.615], [2.268, 3.598, 19.258], [1.837, 3.168, 17.206], [2.69, 6.874, 24.62], [10.189, 8.46, 20.557], [2.363, 5.125, 22.809], [2.087, 10.121, 17.159], [3.679, 5.028, 18.682], [7.45, 9.908, 14.877], [4.547, 1.537, 13.044], [6.937, 5.549, 13.42], [3.873, -0.084, 20.727], [7.882, 7.635, 15.126], [1.038, 7.093, 15.473], [8.686, 5.775, 16.656], [10.148, 0.844, 15.689], [8.347, 0.096, 17.736], [9.18, 4.384, 13.364], [4.588, 9.382, 16.806], [7.759, 4.553, 17.526], [7.309, 0.266, 19.348], [7.451, 3.675, 13.133], [8.204, 2.896, 16.997], [6.036, 10.222, 13.052], [0.875, 8.598, 18.899], [3.719, 4.398, 15.559], [0.94, 4.768, 15.155], [5.946, 1.426, 19.026], [5.741, 3.694, 12.415], [2.143, 3.571, 15.526], [7.329, 2.442, 14.378], [8.729, 4.508, 19.142]]}, "notes_on_the_results": {"known_limit": "Where our DFT code holds a lanthanide's 4f shell in the core, it uses pslibrary's PAW files with an added f projector. That projector was set by agreement with VASP, so a repeat in VASP isn't wholly independent. "}, "run_times": ["melt and quench of 2 cells with the learned potential PET-MAD, 64 runs (170 atoms): 2,180 to 5,684 s each on 4 vCPUs (AMD EPYC, Intel Xeon).", "r²SCAN relaxation in our DFT code, 128 runs (170 atoms): 143 to 1,262 s each on 16 vCPUs (AMD EPYC, Intel Xeon).", "HSE06 single point in our DFT code, 4 runs (170 atoms): 430 to 771 s each on 16 vCPUs (AMD EPYC, Intel Xeon)."]}